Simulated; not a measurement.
{"material": "Ni₃Sb on Si(111)", "family": "metallic compounds on silicon and germanium", "design": {"semiconductor": "Si", "face": "(111)", "contact": "Ni3Sb"}, "name": "Ni₃Sb on Si(111)", "semiconductor": "Si", "semiconductor_face": "(111)", "contact": "Ni3Sb", "contact_structure": "relaxed from COD 1537947", "contact_space_group": "Pmmn", "spin": "none, so any magnetic order is left out", "terminating_element": null, "segregated_element": null, "method": "Periodic cells of alternating semiconductor and contact, each with two interfaces and its own orientation of the contact, which takes the strain. The learned potential PET-MAD chose each cell's endings and arrangement. Our DFT code then relaxed all but the semiconductor's middle in r²SCAN (PAW, 480 eV). A barrier joins r²SCAN's Fermi level to the bulk's HSE06 band edges through the electrostatic potential in that middle, with spin–orbit coupling in the valence edge. It and the interface energy are means of the cell's two interfaces. The interface energy is against the bulk semiconductor and the strained contact, whose strain energy is the learned potential's, at the chemical potentials given, which are in the middle of any range that is left free, and against the pure element for any added atoms. That with no reservoir has each cell at the potentials that favour it least, of those that the two crystals allow. A relaxation has settled once its forces are under 0.12 eV/Å and the next step promises under 0.03 eV, or once they are under 0.35 eV/Å and two steps have gained under 0.03 eV.", "check_against_measurements": {"summary": "This method failed its comparison with measurements on such contacts. Against published barriers of 12 compound contacts on Si and Ge, half of them sputtered nitrides and most with one reading, it was 0.30 eV off (root mean square). The difference between two contacts was 0.36 eV off, which is worse than the 0.26 eV of predicting none, and had the right sign in only 7 of 18 pairs that differ by 0.2 eV or more. Three of the nitrides, including the worst miss, had an amorphous layer at the interface, which the calculation lacks, but it fails without them too. SiGe and interface energies are unchecked. So these values are this method's, and aren't known to be a real contact's.", "properties": {}}, "notes": ["every interface is clean and at 0 K; the search lets the outer 3 to 4 Å of each crystal mix, which for a reactive metal can take up most or all of the contact, as that may be only 11 Å thick", "the search is short and can miss the lowest arrangement, and the barriers have no image lowering or band bending", "the k-mesh is shifted to leave out the zone's centre, so states at a band's very edge aren't sampled; a negative barrier means that the Fermi level lies in the band, and its size is rough", "VASP supplied the band edges' small steps from the k-mesh to the true extrema, and the spin–orbit shift"], "caution": "Some of these results are doubtful; see the notes after them.", "electron_barrier_eV": 0.61, "hole_barrier_eV": 0.51, "hse06_band_gap_eV": 1.12, "interface_energy_J_per_m2": -0.72, "interface_energy_with_no_reservoir_J_per_m2": -0.62, "values_are": "means over the cells", "cells_without_a_result": 0, "barrier_standard_error_eV": 0.1, "barrier_standard_error_is": "from the difference between a cell's two interfaces", "chemical_potentials_against_the_elements_eV": {"Si": 0.0, "Ni": -0.07, "Sb": -0.2}, "cells": [{"contact_face": "(001)", "contact_strains_percent": [2.6, -2.4], "area_angstrom2": 89.7, "formula": "Ni90Sb24Si112", "electron_barrier_eV": 0.73, "hole_barrier_eV": 0.39, "interface_energy_J_per_m2": -0.81, "rough_electron_barriers_at_the_semiconductors_upper_and_lower_faces_from_the_field_in_its_middle_eV": [0.79, 0.67], "depth_of_the_deepest_atom_whose_bonding_differs_from_the_bulks_angstrom": 4.0, "k_mesh": [4, 2, 1], "largest_force_eV_per_angstrom": 0.081, "relaxation_settled": true, "thickest_mixed_layer_angstrom": 3.9, "contact_atoms": 114, "contact_atoms_over_3.6_angstrom_from_the_semiconductors": 58, "structure_from_the_learned_potential": {"lattice_angstrom": [[0.0, 6.662, 0.0], [-13.463, -3.331, 0.0], [3.172, 0.374, 39.874]], "species": ["Sb", "Sb", "Sb", "Sb", "Ni", "Ni", "Ni", "Ni", "Ni", "Si", "Ni", "Si", "Si", "Ni", "Ni", "Si", "Ni", "Si", "Ni", "Si", "Ni", "Ni", "Si", "Ni", "Ni", "Si", "Si", "Ni", "Si", "Si", "Ni", "Ni", "Ni", "Ni", "Si", "Si", "Ni", "Si", "Ni", "Si", "Si", "Si", "Si", "Si", "Si", "Si", "Si", "Si", "Si", "Si", "Si", "Si", "Si", "Si", "Si", "Si", "Si", "Si", "Si", "Si", "Si", "Si", "Si", "Si", "Si", "Si", "Si", "Si", "Si", "Si", "Si", "Si", "Si", "Si", "Si", "Si", "Si", "Si", "Si", "Si", "Si", "Si", "Si", "Si", "Si", "Si", "Si", "Si", "Si", "Si", "Si", "Si", "Si", "Si", "Si", "Si", "Si", "Si", "Si", "Si", "Si", "Si", "Si", "Si", "Si", "Si", "Si", "Si", "Si", "Si", "Si", "Si", "Si", "Si", "Si", "Si", "Si", "Si", "Si", "Si", "Si", "Si", "Si", "Ni", "Ni", "Ni", "Ni", "Si", "Si", "Si", "Si", "Ni", "Ni", "Ni", "Ni", "Si", "Si", "Si", "Si", "Ni", "Si", "Ni", "Si", "Si", "Ni", "Ni", "Ni", "Ni", "Si", "Si", "Ni", "Ni", "Ni", "Ni", "Si", "Ni", "Ni", "Ni", "Sb", "Sb", "Sb", "Sb", "Sb", "Sb", "Sb", "Sb", "Ni", "Ni", "Ni", "Ni", "Ni", "Ni", "Ni", "Ni", "Ni", "Ni", "Ni", "Ni", "Ni", "Ni", "Ni", "Ni", "Ni", "Ni", "Ni", "Ni", "Ni", "Ni", "Ni", "Ni", "Sb", "Sb", "Sb", "Sb", "Sb", "Sb", "Sb", "Sb", "Ni", "Ni", "Ni", "Ni", "Ni", "Ni", "Ni", "Ni", "Ni", "Ni", "Ni", "Ni", "Ni", "Ni", "Ni", "Ni", "Ni", "Ni", "Ni", "Ni", "Ni", "Ni", "Ni", "Ni", "Sb", "Sb", "Sb", "Sb"], "cartesian_positions_angstrom": [[-6.526, 2.926, -14.936], [-9.681, 0.448, -14.667], [-3.264, 5.493, -14.652], [-13.681, -1.848, -14.363], [-4.73, 0.993, -14.524], [-8.344, -1.974, -14.521], [-0.64, 5.672, -14.027], [-11.65, 3.168, -14.049], [-5.779, -1.293, -13.985], [-3.311, 2.356, -13.364], [-1.329, 3.545, -13.036], [-12.478, 0.706, -13.676], [-9.547, 3.563, -12.895], [-8.343, -0.314, -12.724], [-5.489, 2.689, -12.726], [-6.23, 0.545, -12.672], [-10.578, 1.438, -12.552], [-7.136, 4.399, -12.452], [-3.674, 4.451, -12.243], [-1.773, 5.724, -12.022], [-7.859, 2.151, -11.901], [-1.796, 1.487, -11.891], [-11.728, -3.002, -11.814], [-12.886, -0.977, -11.585], [-10.07, -1.538, -11.152], [-5.127, -1.041, -10.842], [-3.881, 2.276, -10.94], [-13.042, 1.636, -11.612], [-1.36, 3.483, -10.717], [-9.075, 0.583, -10.764], [-3.261, 0.064, -10.585], [-5.965, 3.574, -10.517], [-10.061, 2.614, -10.5], [-7.421, -0.851, -10.5], [-0.315, 0.361, -10.534], [-11.429, 0.36, -10.47], [-5.756, 1.079, -10.491], [-8.248, 3.777, -10.259], [-3.449, 4.226, -9.788], [-3.828, 0.004, -8.396], [-7.656, -0.04, -8.364], [-1.875, 3.365, -8.29], [-5.796, 3.313, -8.305], [-9.682, 3.269, -8.282], [-0.033, 0.081, -8.225], [-11.524, 0.074, -8.163], [-5.755, 1.085, -7.509], [-7.718, 4.428, -7.455], [-1.963, 1.146, -7.472], [-3.888, 4.47, -7.468], [-0.006, 4.511, -7.451], [-11.546, -2.177, -7.475], [-9.546, 1.086, -7.436], [-7.693, 4.442, -5.104], [-3.846, 4.442, -5.104], [-5.77, 1.11, -5.104], [0.0, 4.442, -5.104], [-1.923, 1.11, -5.104], [-9.616, 1.11, -5.104], [-11.539, -2.221, -5.104], [-5.77, -1.11, -4.318], [-1.923, 5.552, -4.318], [-3.846, 2.221, -4.318], [-11.539, 2.221, -4.318], [0.0, 2.221, -4.318], [-7.693, 2.221, -4.318], [-9.616, -1.11, -4.318], [-5.77, -1.11, -1.963], [-1.923, 5.552, -1.963], [-3.846, 2.221, -1.963], [-11.539, 2.221, -1.963], [0.0, 2.221, -1.963], [-7.693, 2.221, -1.963], [-9.616, -1.11, -1.963], [-3.846, 0.0, -1.178], [0.0, 6.662, -1.178], [-1.923, 3.331, -1.178], [-9.616, 3.331, -1.178], [-11.539, 0.0, -1.178], [-5.77, 3.331, -1.178], [-7.693, 0.0, -1.178], [-3.846, 0.0, 1.178], [0.0, 6.662, 1.178], [-1.923, 3.331, 1.178], [-9.616, 3.331, 1.178], [-11.539, 0.0, 1.178], [-5.77, 3.331, 1.178], [-7.693, 0.0, 1.178], [-1.923, 1.11, 1.963], [-11.539, -2.221, 1.963], [0.0, 4.442, 1.963], [-7.693, 4.442, 1.963], [-9.616, 1.11, 1.963], [-3.846, 4.442, 1.963], [-5.77, 1.11, 1.963], [-1.923, 1.11, 4.318], [-11.539, -2.221, 4.318], [0.0, 4.442, 4.318], [-7.693, 4.442, 4.318], [-9.616, 1.11, 4.318], [-3.846, 4.442, 4.318], [-5.77, 1.11, 4.318], [0.0, 2.221, 5.104], [-9.616, -1.11, 5.104], [-11.539, 2.221, 5.104], [-5.77, -1.11, 5.104], [-7.693, 2.221, 5.104], [-1.923, 5.552, 5.104], [-3.846, 2.221, 5.104], [-1.958, 5.487, 7.449], [-5.831, -1.088, 7.442], [-3.796, 2.232, 7.426], [-7.708, 2.237, 7.509], [-9.625, -1.04, 7.508], [-13.423, -1.046, 7.499], [-11.57, 2.188, 7.46], [-5.658, 3.385, 8.273], [-9.675, 3.363, 8.177], [-0.058, 0.014, 8.132], [-3.887, 0.009, 8.16], [-1.937, 3.281, 8.362], [-7.676, 0.024, 8.429], [-11.523, 0.012, 8.505], [-6.824, 2.049, 9.773], [-0.847, 1.481, 9.893], [-5.392, -0.342, 10.013], [-4.901, 3.824, 10.469], [-7.14, 4.272, 10.458], [-3.312, 5.54, 10.219], [-10.344, 3.301, 10.424], [-12.803, 3.216, 10.448], [-2.295, 3.465, 10.574], [-7.776, -0.182, 10.667], [-11.645, 1.216, 10.621], [-11.656, -1.34, 10.652], [-4.919, 1.653, 10.954], [-9.902, -0.068, 11.529], [-13.489, 0.013, 10.923], [-2.121, 1.481, 11.86], [-8.913, 4.426, 11.895], [-7.997, 1.968, 11.76], [-1.558, 5.987, 11.559], [-3.112, 4.56, 12.491], [-6.11, -0.992, 12.227], [-10.138, 2.105, 12.395], [-6.332, 3.318, 12.512], [-13.338, -2.261, 12.451], [-4.034, 0.032, 12.347], [-13.086, 2.05, 12.681], [-11.046, -2.099, 12.831], [-11.977, 0.068, 12.91], [-8.07, 0.048, 13.108], [-1.172, 3.516, 12.811], [-3.933, 2.493, 12.787], [-6.073, 1.287, 13.463], [-9.519, 3.868, 14.279], [-4.708, 4.685, 13.972], [-11.897, 2.958, 14.318], [-13.551, -0.961, 14.729], [-3.536, 0.186, 14.82], [-9.846, 1.35, 14.748], [-7.116, 4.415, 14.734], [-13.577, 2.493, 16.206], [-10.22, -1.633, 16.372], [-3.52, 3.433, 16.08], [-6.773, 0.958, 16.245], [-11.835, 0.428, 16.073], [-8.463, 2.942, 16.394], [-1.802, 1.276, 16.289], [-5.201, 5.527, 16.335], [-10.995, 2.688, 16.88], [-7.67, -1.342, 17.044], [-0.986, 3.556, 16.867], [-4.334, 1.199, 16.974], [-12.703, -1.871, 16.91], [-9.285, 0.636, 17.05], [-2.601, 5.647, 16.907], [-6.006, 3.266, 16.991], [-12.702, 1.492, 18.406], [-9.344, 4.02, 18.56], [-2.631, 2.387, 18.435], [-5.972, -0.107, 18.522], [-0.902, 0.238, 18.447], [-11.042, -0.571, 18.538], [-4.274, 4.425, 18.437], [-7.654, 1.93, 18.556], [-11.86, 3.781, 19.075], [-8.499, -0.356, 19.219], [-1.754, 4.63, 19.076], [-5.149, 2.184, 19.138], [-10.186, 1.727, 19.181], [-6.833, 4.242, 19.214], [-13.546, -0.782, 19.1], [-3.44, 0.065, 19.096], [-13.538, 2.552, 20.708], [-10.172, -1.605, 20.833], [-3.456, 3.4, 20.719], [-6.812, 0.893, 20.821], [-11.85, 0.484, 20.806], [-8.522, 2.983, 20.895], [-1.742, 1.302, 20.689], [-5.144, 5.475, 20.754], [-11.044, 2.791, 21.396], [-7.672, -1.39, 21.529], [-0.915, 3.591, 21.345], [-4.288, 1.087, 21.348], [-12.682, -1.81, 21.391], [-9.319, 0.67, 21.473], [-2.606, 5.704, 21.345], [-6.015, 3.202, 21.435], [-12.729, 1.555, 22.96], [-9.35, 4.104, 23.173], [-2.541, 2.304, 22.831], [-5.934, -0.221, 22.996], [-0.904, 0.286, 22.905], [-11.03, -0.575, 23.058], [-4.314, 4.442, 22.893], [-7.641, 1.875, 23.072], [-11.876, 3.813, 23.655], [-8.663, -0.216, 24.265], [-1.74, 4.675, 23.505], [-5.108, 2.125, 23.527], [-10.2, 1.762, 23.554], [-6.885, 4.191, 23.708], [-13.528, -0.747, 23.582], [-3.413, 0.055, 23.582]]}, "structure_relaxed_in_r2scan": {"lattice_angstrom": [[0.0, 6.662, 0.0], [-13.463, -3.331, 0.0], [3.152, 0.35, 39.861]], "species": ["Sb", "Sb", "Sb", "Sb", "Ni", "Ni", "Ni", "Ni", "Ni", "Si", "Ni", "Si", "Si", "Ni", "Ni", "Si", "Ni", "Si", "Ni", "Si", "Ni", "Ni", "Si", "Ni", "Ni", "Si", "Si", "Ni", "Si", "Si", "Ni", "Ni", "Ni", "Ni", "Si", "Si", "Ni", "Si", "Ni", "Si", "Si", "Si", "Si", "Si", "Si", "Si", "Si", "Si", "Si", "Si", "Si", "Si", "Si", "Si", "Si", "Si", "Si", "Si", "Si", "Si", "Si", "Si", "Si", "Si", "Si", "Si", "Si", "Si", "Si", "Si", "Si", "Si", "Si", "Si", "Si", "Si", "Si", "Si", "Si", "Si", "Si", "Si", "Si", "Si", "Si", "Si", "Si", "Si", "Si", "Si", "Si", "Si", "Si", "Si", "Si", "Si", "Si", "Si", "Si", "Si", "Si", "Si", "Si", "Si", "Si", "Si", "Si", "Si", "Si", "Si", "Si", "Si", "Si", "Si", "Si", "Si", "Si", "Si", "Si", "Si", "Si", "Si", "Si", "Ni", "Ni", "Ni", "Ni", "Si", "Si", "Si", "Si", "Ni", "Ni", "Ni", "Ni", "Si", "Si", "Si", "Si", "Ni", "Si", "Ni", "Si", "Si", "Ni", "Ni", "Ni", "Ni", "Si", "Si", "Ni", "Ni", "Ni", "Ni", "Si", "Ni", "Ni", "Ni", "Sb", "Sb", "Sb", "Sb", "Sb", "Sb", "Sb", "Sb", "Ni", "Ni", "Ni", "Ni", "Ni", "Ni", "Ni", "Ni", "Ni", "Ni", "Ni", "Ni", "Ni", "Ni", "Ni", "Ni", "Ni", "Ni", "Ni", "Ni", "Ni", "Ni", "Ni", "Ni", "Sb", "Sb", "Sb", "Sb", "Sb", "Sb", "Sb", "Sb", "Ni", "Ni", "Ni", "Ni", "Ni", "Ni", "Ni", "Ni", "Ni", "Ni", "Ni", "Ni", "Ni", "Ni", "Ni", "Ni", "Ni", "Ni", "Ni", "Ni", "Ni", "Ni", "Ni", "Ni", "Sb", "Sb", "Sb", "Sb"], "cartesian_positions_angstrom": [[-6.524, 2.969, -14.944], [-9.695, 0.516, -14.665], [-3.237, 5.544, -14.659], [-13.652, -1.83, -14.36], [-4.745, 1.039, -14.577], [-8.346, -1.964, -14.497], [-0.652, 5.682, -14.042], [-11.604, 3.254, -14.034], [-5.722, -1.28, -13.917], [-3.304, 2.328, -13.349], [-1.334, 3.515, -13.041], [-12.485, 0.736, -13.71], [-9.536, 3.573, -12.855], [-8.364, -0.287, -12.736], [-5.482, 2.694, -12.736], [-6.254, 0.572, -12.7], [-10.634, 1.472, -12.533], [-7.152, 4.4, -12.449], [-3.629, 4.435, -12.259], [-1.773, 5.72, -12.03], [-7.823, 2.153, -11.863], [-1.81, 1.466, -11.853], [-11.722, -3.027, -11.779], [-12.91, -1.005, -11.529], [-10.052, -1.554, -11.101], [-5.161, -1.059, -11.025], [-3.908, 2.264, -10.938], [-13.076, 1.6, -11.619], [-1.389, 3.479, -10.715], [-9.074, 0.582, -10.765], [-3.307, 0.029, -10.591], [-5.97, 3.559, -10.521], [-10.021, 2.618, -10.506], [-7.436, -0.862, -10.514], [-0.299, 0.326, -10.534], [-11.43, 0.37, -10.489], [-5.76, 1.059, -10.51], [-8.216, 3.759, -10.208], [-3.48, 4.213, -9.791], [-3.825, 0.005, -8.388], [-7.652, -0.048, -8.37], [-1.88, 3.369, -8.298], [-5.796, 3.307, -8.295], [-9.686, 3.273, -8.268], [-0.033, 0.079, -8.224], [-11.525, 0.082, -8.169], [-5.753, 1.082, -7.501], [-7.708, 4.43, -7.444], [-1.965, 1.146, -7.472], [-3.883, 4.465, -7.47], [-0.009, 4.512, -7.453], [-11.548, -2.171, -7.477], [-9.538, 1.084, -7.437], [-7.693, 4.442, -5.104], [-3.846, 4.442, -5.104], [-5.77, 1.11, -5.104], [0.0, 4.442, -5.104], [-1.923, 1.11, -5.104], [-9.616, 1.11, -5.104], [-11.539, -2.221, -5.104], [-5.77, -1.11, -4.318], [-1.923, 5.552, -4.318], [-3.846, 2.221, -4.318], [-11.539, 2.221, -4.318], [0.0, 2.221, -4.318], [-7.693, 2.221, -4.318], [-9.616, -1.11, -4.318], [-5.77, -1.11, -1.963], [-1.923, 5.552, -1.963], [-3.846, 2.221, -1.963], [-11.539, 2.221, -1.963], [0.0, 2.221, -1.963], [-7.693, 2.221, -1.963], [-9.616, -1.11, -1.963], [-3.846, 0.0, -1.178], [0.0, 6.662, -1.178], [-1.923, 3.331, -1.178], [-9.616, 3.331, -1.178], [-11.539, 0.0, -1.178], [-5.77, 3.331, -1.178], [-7.693, 0.0, -1.178], [-3.846, 0.0, 1.178], [0.0, 6.662, 1.178], [-1.923, 3.331, 1.178], [-9.616, 3.331, 1.178], [-11.539, 0.0, 1.178], [-5.77, 3.331, 1.178], [-7.693, 0.0, 1.178], [-1.923, 1.11, 1.963], [-11.539, -2.221, 1.963], [0.0, 4.442, 1.963], [-7.693, 4.442, 1.963], [-9.616, 1.11, 1.963], [-3.846, 4.442, 1.963], [-5.77, 1.11, 1.963], [-1.923, 1.11, 4.318], [-11.539, -2.221, 4.318], [0.0, 4.442, 4.318], [-7.693, 4.442, 4.318], [-9.616, 1.11, 4.318], [-3.846, 4.442, 4.318], [-5.77, 1.11, 4.318], [0.0, 2.221, 5.104], [-9.616, -1.11, 5.104], [-11.539, 2.221, 5.104], [-5.77, -1.11, 5.104], [-7.693, 2.221, 5.104], [-1.923, 5.552, 5.104], [-3.846, 2.221, 5.104], [-1.944, 5.484, 7.455], [-5.822, -1.103, 7.435], [-3.788, 2.234, 7.424], [-7.701, 2.24, 7.5], [-9.635, -1.038, 7.523], [-13.415, -1.037, 7.488], [-11.569, 2.191, 7.444], [-5.673, 3.362, 8.253], [-9.671, 3.358, 8.184], [-0.05, 0.028, 8.13], [-3.884, 0.007, 8.164], [-1.925, 3.274, 8.364], [-7.66, 0.028, 8.406], [-11.533, 0.033, 8.502], [-6.809, 2.0, 9.779], [-0.903, 1.468, 9.937], [-5.407, -0.321, 9.972], [-4.957, 3.846, 10.467], [-7.199, 4.214, 10.474], [-3.332, 5.522, 10.247], [-10.39, 3.298, 10.421], [-12.834, 3.188, 10.436], [-2.334, 3.459, 10.599], [-7.799, -0.221, 10.658], [-11.663, 1.191, 10.656], [-11.621, -1.352, 10.706], [-4.798, 1.665, 10.806], [-9.904, -0.05, 11.565], [-13.504, -0.03, 10.933], [-2.136, 1.485, 11.901], [-8.979, 4.442, 11.907], [-8.001, 1.947, 11.721], [-1.58, 5.992, 11.582], [-3.098, 4.59, 12.55], [-6.098, -1.025, 12.191], [-10.135, 2.124, 12.388], [-6.406, 3.34, 12.554], [-13.342, -2.234, 12.446], [-4.071, 0.066, 12.4], [-13.112, 2.053, 12.68], [-11.063, -2.054, 12.893], [-11.979, 0.093, 12.949], [-8.036, 0.027, 13.104], [-1.169, 3.512, 12.823], [-3.987, 2.534, 12.702], [-6.042, 1.276, 13.406], [-9.532, 3.851, 14.296], [-4.727, 4.649, 14.001], [-11.916, 2.972, 14.302], [-13.551, -0.979, 14.739], [-3.512, 0.146, 14.861], [-9.88, 1.347, 14.748], [-7.136, 4.449, 14.75], [-13.554, 2.468, 16.22], [-10.219, -1.65, 16.402], [-3.525, 3.44, 16.096], [-6.764, 0.974, 16.242], [-11.824, 0.389, 16.066], [-8.454, 2.935, 16.39], [-1.789, 1.261, 16.317], [-5.188, 5.542, 16.369], [-10.994, 2.68, 16.877], [-7.668, -1.317, 17.043], [-0.978, 3.541, 16.861], [-4.334, 1.215, 16.974], [-12.701, -1.89, 16.924], [-9.297, 0.634, 17.047], [-2.572, 5.623, 16.915], [-6.012, 3.283, 16.986], [-12.696, 1.47, 18.412], [-9.319, 4.001, 18.561], [-2.634, 2.397, 18.433], [-5.956, -0.102, 18.537], [-0.898, 0.229, 18.459], [-11.044, -0.572, 18.554], [-4.28, 4.437, 18.455], [-7.658, 1.93, 18.556], [-11.848, 3.767, 19.093], [-8.498, -0.352, 19.218], [-1.752, 4.619, 19.081], [-5.148, 2.192, 19.133], [-10.186, 1.724, 19.195], [-6.833, 4.246, 19.215], [-13.547, -0.789, 19.112], [-3.43, 0.067, 19.098], [-13.532, 2.549, 20.71], [-10.163, -1.602, 20.821], [-3.459, 3.389, 20.728], [-6.812, 0.89, 20.814], [-11.844, 0.49, 20.825], [-8.525, 2.986, 20.89], [-1.739, 1.291, 20.685], [-5.139, 5.471, 20.756], [-11.039, 2.809, 21.417], [-7.662, -1.386, 21.518], [-0.925, 3.595, 21.345], [-4.291, 1.074, 21.354], [-12.671, -1.813, 21.381], [-9.311, 0.657, 21.495], [-2.595, 5.686, 21.353], [-6.009, 3.196, 21.419], [-12.71, 1.544, 22.974], [-9.358, 4.113, 23.183], [-2.533, 2.272, 22.837], [-5.934, -0.215, 23.015], [-0.904, 0.281, 22.903], [-11.019, -0.571, 23.06], [-4.334, 4.464, 22.899], [-7.64, 1.888, 23.054], [-11.883, 3.818, 23.636], [-8.663, -0.215, 24.247], [-1.728, 4.665, 23.521], [-5.104, 2.132, 23.508], [-10.188, 1.771, 23.546], [-6.892, 4.194, 23.684], [-13.512, -0.75, 23.562], [-3.41, 0.037, 23.603]]}}, {"contact_face": "(001)", "contact_strains_percent": [3.8, -3.5], "area_angstrom2": 89.7, "formula": "Ni92Sb24Si112", "electron_barrier_eV": 0.57, "hole_barrier_eV": 0.54, "interface_energy_J_per_m2": -0.79, "rough_electron_barriers_at_the_semiconductors_upper_and_lower_faces_from_the_field_in_its_middle_eV": [0.39, 0.76], "depth_of_the_deepest_atom_whose_bonding_differs_from_the_bulks_angstrom": 3.9, "k_mesh": [4, 4, 1], "largest_force_eV_per_angstrom": 0.058, "relaxation_settled": true, "thickest_mixed_layer_angstrom": 3.3, "contact_atoms": 116, "contact_atoms_over_3.6_angstrom_from_the_semiconductors": 59, "structure_from_the_learned_potential": {"lattice_angstrom": [[-1.923, 9.993, 0.0], [-7.693, -6.662, 0.0], [-3.988, -1.551, 40.096]], "species": ["Sb", "Sb", "Sb", "Sb", "Ni", "Ni", "Ni", "Ni", "Ni", "Ni", "Ni", "Ni", "Si", "Si", "Si", "Si", "Si", "Ni", "Ni", "Ni", "Ni", "Si", "Si", "Ni", "Ni", "Ni", "Ni", "Ni", "Ni", "Ni", "Si", "Si", "Si", "Ni", "Si", "Ni", "Si", "Si", "Si", "Ni", "Si", "Si", "Si", "Si", "Si", "Si", "Si", "Si", "Si", "Si", "Si", "Si", "Si", "Si", "Si", "Si", "Si", "Si", "Si", "Si", "Si", "Si", "Si", "Si", "Si", "Si", "Si", "Si", "Si", "Si", "Si", "Si", "Si", "Si", "Si", "Si", "Si", "Si", "Si", "Si", "Si", "Si", "Si", "Si", "Si", "Si", "Si", "Si", "Si", "Si", "Si", "Si", "Si", "Si", "Si", "Si", "Si", "Si", "Si", "Si", "Si", "Si", "Si", "Si", "Si", "Si", "Si", "Si", "Si", "Si", "Si", "Si", "Si", "Si", "Si", "Si", "Si", "Si", "Si", "Si", "Si", "Si", "Si", "Si", "Ni", "Si", "Si", "Ni", "Ni", "Si", "Si", "Si", "Si", "Ni", "Si", "Ni", "Ni", "Si", "Si", "Ni", "Ni", "Ni", "Si", "Si", "Ni", "Si", "Ni", "Ni", "Ni", "Si", "Ni", "Si", "Ni", "Ni", "Ni", "Ni", "Ni", "Ni", "Ni", "Ni", "Sb", "Sb", "Sb", "Sb", "Sb", "Sb", "Sb", "Sb", "Ni", "Ni", "Ni", "Ni", "Ni", "Ni", "Ni", "Ni", "Ni", "Ni", "Ni", "Ni", "Ni", "Ni", "Ni", "Ni", "Ni", "Ni", "Ni", "Ni", "Ni", "Ni", "Ni", "Ni", "Sb", "Sb", "Sb", "Sb", "Sb", "Sb", "Sb", "Sb", "Ni", "Ni", "Ni", "Ni", "Ni", "Ni", "Ni", "Ni", "Ni", "Ni", "Ni", "Ni", "Ni", "Ni", "Ni", "Ni", "Ni", "Ni", "Ni", "Ni", "Ni", "Ni", "Ni", "Ni", "Sb", "Sb", "Sb", "Sb"], "cartesian_positions_angstrom": [[-1.073, 4.172, -14.807], [-5.474, 3.561, -14.781], [-2.163, 9.27, -14.818], [-4.583, -1.602, -14.752], [-1.689, 6.78, -14.546], [-5.182, 6.204, -14.359], [-7.005, -0.596, -14.097], [-2.619, -0.201, -13.966], [-3.381, 2.222, -13.867], [-3.305, 4.708, -13.743], [-7.825, 3.599, -13.622], [-7.135, -4.124, -13.482], [-7.801, 1.326, -13.231], [-3.37, 6.86, -13.048], [-1.26, 1.228, -12.938], [-4.973, -4.016, -12.909], [-4.294, 0.502, -12.642], [-5.69, 2.398, -12.574], [-5.789, -1.961, -12.49], [-1.504, 3.396, -12.385], [-3.254, -2.062, -12.236], [-7.953, -1.395, -12.132], [-3.681, 3.385, -11.806], [-5.132, 5.107, -11.779], [-6.384, 0.263, -11.619], [-2.506, 5.5, -11.422], [-7.747, 4.596, -11.326], [-7.904, 2.232, -11.232], [-2.645, 8.02, -11.228], [-2.221, 0.052, -11.26], [-7.188, -3.627, -11.174], [-4.583, -0.919, -10.612], [-0.043, 0.185, -10.574], [-4.83, -3.206, -10.58], [-5.978, 3.333, -10.518], [-4.277, 1.446, -10.531], [-8.484, 0.214, -10.466], [-2.041, 2.216, -10.443], [-4.33, 6.735, -10.446], [-6.802, -1.672, -9.963], [-5.647, -3.306, -8.439], [-3.874, 0.064, -8.393], [-1.919, 3.229, -8.284], [-7.705, -0.053, -8.238], [-5.774, 3.333, -8.2], [-9.611, 3.348, -8.219], [-3.879, 6.696, -8.156], [-7.656, -2.313, -7.565], [-5.785, 1.102, -7.475], [-7.697, 4.495, -7.471], [-3.82, 4.425, -7.483], [-3.869, -2.146, -7.436], [-1.919, 7.775, -7.453], [-1.941, 1.062, -7.422], [-7.693, -2.221, -5.104], [-1.923, 7.773, -5.104], [-5.77, 1.11, -5.104], [-7.693, 4.442, -5.104], [-1.923, 1.11, -5.104], [-3.846, 4.442, -5.104], [-3.846, -2.221, -5.104], [-5.77, -1.11, -4.318], [-7.693, 2.221, -4.318], [-3.846, 2.221, -4.318], [-5.77, 5.552, -4.318], [-7.693, -4.442, -4.318], [-1.923, 5.552, -4.318], [-1.923, -1.11, -4.318], [-5.77, -1.11, -1.963], [-7.693, 2.221, -1.963], [-3.846, 2.221, -1.963], [-5.77, 5.552, -1.963], [-7.693, -4.442, -1.963], [-1.923, 5.552, -1.963], [-1.923, -1.11, -1.963], [-3.846, 0.0, -1.178], [-5.77, 3.331, -1.178], [-1.923, 3.331, -1.178], [-3.846, 6.662, -1.178], [-5.77, -3.331, -1.178], [-7.693, 0.0, -1.178], [-1.923, 9.993, -1.178], [-3.846, 0.0, 1.178], [-5.77, 3.331, 1.178], [-1.923, 3.331, 1.178], [-3.846, 6.662, 1.178], [-5.77, -3.331, 1.178], [-7.693, 0.0, 1.178], [-1.923, 9.993, 1.178], [-1.923, 1.11, 1.963], [-3.846, 4.442, 1.963], [-7.693, -2.221, 1.963], [-1.923, 7.773, 1.963], [-3.846, -2.221, 1.963], [-5.77, 1.11, 1.963], [-7.693, 4.442, 1.963], [-1.923, 1.11, 4.318], [-3.846, 4.442, 4.318], [-7.693, -2.221, 4.318], [-1.923, 7.773, 4.318], [-3.846, -2.221, 4.318], [-5.77, 1.11, 4.318], [-7.693, 4.442, 4.318], [-7.693, -4.442, 5.104], [-1.923, 5.552, 5.104], [-5.77, -1.11, 5.104], [-7.693, 2.221, 5.104], [-1.923, -1.11, 5.104], [-3.846, 2.221, 5.104], [-5.77, 5.552, 5.104], [-5.767, 5.543, 7.433], [-3.817, 2.209, 7.435], [-1.919, 5.551, 7.453], [-7.757, 2.195, 7.488], [-5.776, -1.103, 7.424], [-7.717, -4.427, 7.517], [-5.78, 3.294, 8.082], [-5.756, -3.324, 8.179], [-1.961, 3.375, 8.34], [-3.856, 6.624, 8.258], [-7.694, -0.034, 8.274], [-1.933, -1.125, 7.535], [-9.646, 3.373, 8.394], [-3.867, -0.002, 8.23], [-0.669, 2.544, 10.124], [-5.441, 2.998, 10.324], [-5.576, -3.062, 10.479], [-5.382, 7.77, 11.038], [-1.462, -0.008, 10.344], [-3.748, 6.161, 10.555], [-2.282, 4.043, 10.755], [-7.47, -0.225, 10.62], [-8.896, 3.803, 10.693], [-3.394, 1.981, 11.198], [-4.124, -0.049, 10.551], [-5.888, 1.214, 11.526], [-4.361, 4.312, 11.705], [-6.124, 5.686, 12.148], [-2.906, 8.227, 11.796], [-1.754, 6.114, 11.775], [-5.739, -1.222, 11.653], [-6.602, -4.376, 11.973], [-1.286, 1.643, 12.095], [-7.812, -2.384, 12.072], [-6.979, 3.507, 11.882], [-8.071, 1.481, 12.267], [-2.614, -0.262, 12.462], [-4.131, 6.688, 12.864], [-9.489, 3.261, 12.901], [-4.614, 2.347, 13.08], [-2.533, 3.388, 13.061], [-4.081, -1.85, 13.203], [-4.833, 0.204, 13.677], [-1.645, 7.426, 13.982], [-0.479, 2.328, 14.077], [-6.096, 6.35, 14.415], [-0.984, 4.851, 14.102], [-5.292, 4.14, 14.101], [-6.269, -2.492, 13.784], [-6.768, 2.093, 14.049], [-3.315, 5.524, 14.847], [-7.872, 4.563, 14.651], [-6.94, -0.245, 14.873], [-2.493, 0.73, 14.827], [-1.834, 8.552, 16.32], [-0.791, 3.555, 16.39], [-4.16, -2.219, 16.451], [-5.155, 2.728, 16.383], [-1.314, 6.063, 16.413], [-0.336, 1.054, 16.37], [-5.559, 5.197, 16.495], [-4.665, 0.259, 16.347], [-7.079, 1.084, 17.044], [-6.058, -3.946, 16.919], [-3.703, 6.876, 17.08], [-2.762, 1.92, 17.062], [-7.572, 3.535, 16.994], [-6.577, -1.442, 17.078], [-2.254, -0.594, 17.023], [-3.201, 4.379, 17.116], [-1.541, 7.315, 18.592], [-0.587, 2.3, 18.619], [-5.866, 6.46, 18.627], [-4.913, 1.469, 18.623], [-2.033, 9.811, 18.59], [-1.053, 4.817, 18.63], [-4.436, -0.992, 18.642], [-5.398, 3.971, 18.64], [-7.324, 2.315, 19.226], [-6.347, -2.701, 19.202], [-3.946, 8.152, 19.234], [-2.985, 3.139, 19.271], [-6.84, -0.178, 19.283], [-7.802, 4.808, 19.216], [-3.459, 5.648, 19.306], [-2.502, 0.648, 19.289], [-1.789, 8.561, 20.878], [-0.827, 3.543, 20.899], [-4.185, -2.273, 20.865], [-5.146, 2.719, 20.883], [-1.303, 6.065, 20.917], [-0.347, 1.062, 20.917], [-5.625, 5.221, 20.906], [-4.671, 0.23, 20.903], [-7.082, 1.061, 21.571], [-6.116, -3.922, 21.479], [-3.712, 6.931, 21.54], [-2.745, 1.89, 21.592], [-7.55, 3.528, 21.504], [-6.602, -1.442, 21.521], [-2.266, -0.587, 21.573], [-3.225, 4.385, 21.546], [-1.516, 7.324, 23.119], [-0.592, 2.253, 23.169], [-5.818, 6.468, 23.094], [-4.912, 1.431, 23.072], [-2.022, 9.842, 23.108], [-1.047, 4.81, 23.089], [-4.441, -1.024, 23.054], [-5.33, 3.981, 23.104], [-7.267, 2.284, 23.862], [-6.38, -2.7, 23.707], [-3.933, 8.197, 23.813], [-2.963, 3.148, 23.778], [-6.833, -0.225, 23.828], [-7.691, 4.809, 23.648], [-3.42, 5.686, 23.737], [-2.572, 0.626, 23.912]]}, "structure_relaxed_in_r2scan": {"lattice_angstrom": [[-1.923, 9.993, 0.0], [-7.693, -6.662, 0.0], [-3.958, -1.546, 40.079]], "species": ["Sb", "Sb", "Sb", "Sb", "Ni", "Ni", "Ni", "Ni", "Ni", "Ni", "Ni", "Ni", "Si", "Si", "Si", "Si", "Si", "Ni", "Ni", "Ni", "Ni", "Si", "Si", "Ni", "Ni", "Ni", "Ni", "Ni", "Ni", "Ni", "Si", "Si", "Si", "Ni", "Si", "Ni", "Si", "Si", "Si", "Ni", "Si", "Si", "Si", "Si", "Si", "Si", "Si", "Si", "Si", "Si", "Si", "Si", "Si", "Si", "Si", "Si", "Si", "Si", "Si", "Si", "Si", "Si", "Si", "Si", "Si", "Si", "Si", "Si", "Si", "Si", "Si", "Si", "Si", "Si", "Si", "Si", "Si", "Si", "Si", "Si", "Si", "Si", "Si", "Si", "Si", "Si", "Si", "Si", "Si", "Si", "Si", "Si", "Si", "Si", "Si", "Si", "Si", "Si", "Si", "Si", "Si", "Si", "Si", "Si", "Si", "Si", "Si", "Si", "Si", "Si", "Si", "Si", "Si", "Si", "Si", "Si", "Si", "Si", "Si", "Si", "Si", "Si", "Si", "Si", "Ni", "Si", "Si", "Ni", "Ni", "Si", "Si", "Si", "Si", "Ni", "Si", "Ni", "Ni", "Si", "Si", "Ni", "Ni", "Ni", "Si", "Si", "Ni", "Si", "Ni", "Ni", "Ni", "Si", "Ni", "Si", "Ni", "Ni", "Ni", "Ni", "Ni", "Ni", "Ni", "Ni", "Sb", "Sb", "Sb", "Sb", "Sb", "Sb", "Sb", "Sb", "Ni", "Ni", "Ni", "Ni", "Ni", "Ni", "Ni", "Ni", "Ni", "Ni", "Ni", "Ni", "Ni", "Ni", "Ni", "Ni", "Ni", "Ni", "Ni", "Ni", "Ni", "Ni", "Ni", "Ni", "Sb", "Sb", "Sb", "Sb", "Sb", "Sb", "Sb", "Sb", "Ni", "Ni", "Ni", "Ni", "Ni", "Ni", "Ni", "Ni", "Ni", "Ni", "Ni", "Ni", "Ni", "Ni", "Ni", "Ni", "Ni", "Ni", "Ni", "Ni", "Ni", "Ni", "Ni", "Ni", "Sb", "Sb", "Sb", "Sb"], "cartesian_positions_angstrom": [[-1.105, 4.22, -14.813], [-5.511, 3.584, -14.758], [-2.174, 9.271, -14.836], [-4.571, -1.644, -14.765], [-1.727, 6.793, -14.58], [-5.168, 6.163, -14.314], [-7.02, -0.603, -14.108], [-2.625, -0.215, -13.938], [-3.407, 2.191, -13.858], [-3.314, 4.678, -13.698], [-7.859, 3.579, -13.581], [-7.142, -4.086, -13.549], [-7.822, 1.311, -13.245], [-3.368, 6.834, -13.038], [-1.25, 1.266, -13.001], [-4.988, -4.032, -12.879], [-4.321, 0.451, -12.636], [-5.691, 2.357, -12.585], [-5.745, -1.94, -12.536], [-1.504, 3.399, -12.388], [-3.226, -2.047, -12.212], [-7.913, -1.439, -12.102], [-3.697, 3.353, -11.8], [-5.121, 5.1, -11.778], [-6.397, 0.245, -11.645], [-2.498, 5.49, -11.416], [-7.702, 4.581, -11.28], [-7.9, 2.214, -11.246], [-2.659, 8.008, -11.257], [-2.169, 0.064, -11.326], [-7.166, -3.665, -11.2], [-4.591, -0.931, -10.579], [-0.025, 0.178, -10.563], [-4.809, -3.193, -10.584], [-5.951, 3.307, -10.526], [-4.262, 1.417, -10.525], [-8.49, 0.201, -10.482], [-2.034, 2.204, -10.46], [-4.324, 6.711, -10.432], [-6.764, -1.699, -9.989], [-5.65, -3.304, -8.427], [-3.893, 0.047, -8.37], [-1.914, 3.215, -8.289], [-7.738, -0.07, -8.249], [-5.798, 3.312, -8.19], [-9.62, 3.347, -8.203], [-3.899, 6.688, -8.14], [-7.657, -2.323, -7.553], [-5.812, 1.081, -7.473], [-7.704, 4.502, -7.476], [-3.833, 4.405, -7.488], [-3.882, -2.157, -7.42], [-1.936, 7.769, -7.447], [-1.96, 1.05, -7.42], [-7.693, -2.221, -5.104], [-1.923, 7.773, -5.104], [-5.77, 1.11, -5.104], [-7.693, 4.442, -5.104], [-1.923, 1.11, -5.104], [-3.846, 4.442, -5.104], [-3.846, -2.221, -5.104], [-5.77, -1.11, -4.318], [-7.693, 2.221, -4.318], [-3.846, 2.221, -4.318], [-5.77, 5.552, -4.318], [-7.693, -4.442, -4.318], [-1.923, 5.552, -4.318], [-1.923, -1.11, -4.318], [-5.77, -1.11, -1.963], [-7.693, 2.221, -1.963], [-3.846, 2.221, -1.963], [-5.77, 5.552, -1.963], [-7.693, -4.442, -1.963], [-1.923, 5.552, -1.963], [-1.923, -1.11, -1.963], [-3.846, 0.0, -1.178], [-5.77, 3.331, -1.178], [-1.923, 3.331, -1.178], [-3.846, 6.662, -1.178], [-5.77, -3.331, -1.178], [-7.693, 0.0, -1.178], [-1.923, 9.993, -1.178], [-3.846, 0.0, 1.178], [-5.77, 3.331, 1.178], [-1.923, 3.331, 1.178], [-3.846, 6.662, 1.178], [-5.77, -3.331, 1.178], [-7.693, 0.0, 1.178], [-1.923, 9.993, 1.178], [-1.923, 1.11, 1.963], [-3.846, 4.442, 1.963], [-7.693, -2.221, 1.963], [-1.923, 7.773, 1.963], [-3.846, -2.221, 1.963], [-5.77, 1.11, 1.963], [-7.693, 4.442, 1.963], [-1.923, 1.11, 4.318], [-3.846, 4.442, 4.318], [-7.693, -2.221, 4.318], [-1.923, 7.773, 4.318], [-3.846, -2.221, 4.318], [-5.77, 1.11, 4.318], [-7.693, 4.442, 4.318], [-7.693, -4.442, 5.104], [-1.923, 5.552, 5.104], [-5.77, -1.11, 5.104], [-7.693, 2.221, 5.104], [-1.923, -1.11, 5.104], [-3.846, 2.221, 5.104], [-5.77, 5.552, 5.104], [-5.77, 5.546, 7.443], [-3.817, 2.19, 7.444], [-1.926, 5.538, 7.454], [-7.76, 2.19, 7.486], [-5.79, -1.107, 7.433], [-7.725, -4.437, 7.507], [-5.78, 3.289, 8.076], [-5.775, -3.331, 8.195], [-1.966, 3.363, 8.359], [-3.854, 6.634, 8.258], [-7.706, -0.036, 8.282], [-1.93, -1.115, 7.533], [-9.635, 3.373, 8.408], [-3.871, -0.022, 8.255], [-0.582, 2.582, 10.12], [-5.497, 3.018, 10.324], [-5.681, -3.066, 10.514], [-5.432, 7.74, 10.996], [-1.463, -0.021, 10.352], [-3.736, 6.153, 10.553], [-2.3, 4.044, 10.745], [-7.485, -0.218, 10.626], [-8.926, 3.768, 10.752], [-3.423, 1.976, 11.213], [-4.126, -0.052, 10.6], [-5.901, 1.226, 11.527], [-4.399, 4.317, 11.665], [-6.169, 5.677, 12.152], [-2.878, 8.227, 11.838], [-1.759, 6.137, 11.761], [-5.778, -1.21, 11.636], [-6.614, -4.419, 12.042], [-1.31, 1.686, 12.077], [-7.866, -2.408, 12.078], [-7.01, 3.482, 11.918], [-8.069, 1.466, 12.304], [-2.562, -0.286, 12.469], [-4.151, 6.669, 12.816], [-9.52, 3.286, 12.97], [-4.614, 2.389, 13.086], [-2.553, 3.442, 13.035], [-4.087, -1.842, 13.16], [-4.8, 0.228, 13.602], [-1.673, 7.459, 14.002], [-0.515, 2.326, 14.097], [-6.115, 6.395, 14.41], [-0.959, 4.891, 14.122], [-5.341, 4.197, 14.021], [-6.285, -2.492, 13.732], [-6.73, 2.095, 14.077], [-3.31, 5.498, 14.803], [-7.869, 4.584, 14.65], [-6.87, -0.248, 14.882], [-2.505, 0.748, 14.804], [-1.806, 8.564, 16.331], [-0.753, 3.574, 16.385], [-4.134, -2.218, 16.451], [-5.151, 2.75, 16.375], [-1.307, 6.071, 16.401], [-0.34, 1.068, 16.367], [-5.511, 5.205, 16.467], [-4.629, 0.266, 16.363], [-7.061, 1.113, 17.028], [-6.04, -3.941, 16.94], [-3.681, 6.888, 17.05], [-2.749, 1.924, 17.058], [-7.57, 3.557, 17.004], [-6.544, -1.443, 17.084], [-2.232, -0.581, 17.012], [-3.17, 4.387, 17.103], [-1.519, 7.313, 18.588], [-0.581, 2.313, 18.6], [-5.86, 6.462, 18.612], [-4.904, 1.48, 18.606], [-2.041, 9.823, 18.578], [-1.045, 4.832, 18.624], [-4.426, -0.974, 18.628], [-5.404, 3.982, 18.63], [-7.326, 2.326, 19.227], [-6.344, -2.694, 19.21], [-3.938, 8.157, 19.22], [-2.977, 3.149, 19.247], [-6.832, -0.16, 19.284], [-7.806, 4.817, 19.244], [-3.459, 5.662, 19.297], [-2.498, 0.658, 19.298], [-1.79, 8.566, 20.863], [-0.823, 3.552, 20.891], [-4.18, -2.264, 20.846], [-5.149, 2.724, 20.869], [-1.298, 6.067, 20.923], [-0.339, 1.07, 20.897], [-5.64, 5.223, 20.898], [-4.66, 0.246, 20.898], [-7.091, 1.068, 21.578], [-6.122, -3.902, 21.495], [-3.715, 6.941, 21.534], [-2.745, 1.911, 21.587], [-7.55, 3.522, 21.521], [-6.592, -1.426, 21.508], [-2.252, -0.578, 21.571], [-3.214, 4.396, 21.527], [-1.508, 7.327, 23.115], [-0.56, 2.238, 23.154], [-5.809, 6.472, 23.071], [-4.924, 1.44, 23.08], [-2.023, 9.831, 23.092], [-1.058, 4.812, 23.097], [-4.447, -1.008, 23.037], [-5.313, 4.0, 23.078], [-7.276, 2.308, 23.887], [-6.38, -2.659, 23.695], [-3.93, 8.219, 23.792], [-2.947, 3.153, 23.766], [-6.831, -0.205, 23.823], [-7.685, 4.825, 23.647], [-3.412, 5.703, 23.729], [-2.576, 0.64, 23.889]]}}, {"contact_face": "(001)", "contact_strains_percent": [2.4, 0.6], "area_angstrom2": 115.3, "formula": "Ni110Sb30Si145", "electron_barrier_eV": 0.54, "hole_barrier_eV": 0.58, "interface_energy_J_per_m2": -0.57, "rough_electron_barriers_at_the_semiconductors_upper_and_lower_faces_from_the_field_in_its_middle_eV": [0.31, 0.76], "depth_of_the_deepest_atom_whose_bonding_differs_from_the_bulks_angstrom": 6.3, "k_mesh": [4, 2, 1], "largest_force_eV_per_angstrom": 0.068, "relaxation_settled": true, "thickest_mixed_layer_angstrom": 3.5, "contact_atoms": 140, "contact_atoms_over_3.6_angstrom_from_the_semiconductors": 71, "structure_from_the_learned_potential": {"lattice_angstrom": [[-1.923, 9.993, 0.0], [-11.539, 0.0, 0.0], [-4.222, 4.079, 39.455]], "species": ["Sb", "Sb", "Sb", "Sb", "Sb", "Ni", "Ni", "Ni", "Ni", "Ni", "Ni", "Si", "Si", "Si", "Ni", "Ni", "Ni", "Si", "Si", "Ni", "Ni", "Si", "Ni", "Ni", "Ni", "Si", "Ni", "Ni", "Ni", "Ni", "Ni", "Si", "Ni", "Si", "Si", "Si", "Si", "Si", "Ni", "Ni", "Si", "Ni", "Ni", "Ni", "Si", "Si", "Ni", "Si", "Si", "Si", "Si", "Si", "Si", "Si", "Si", "Si", "Si", "Si", "Si", "Si", "Si", "Si", "Si", "Si", "Si", "Si", "Si", "Si", "Si", "Si", "Si", "Si", "Si", "Si", "Si", "Si", "Si", "Si", "Si", "Si", "Si", "Si", "Si", "Si", "Si", "Si", "Si", "Si", "Si", "Si", "Si", "Si", "Si", "Si", "Si", "Si", "Si", "Si", "Si", "Si", "Si", "Si", "Si", "Si", "Si", "Si", "Si", "Si", "Si", "Si", "Si", "Si", "Si", "Si", "Si", "Si", "Si", "Si", "Si", "Si", "Si", "Si", "Si", "Si", "Si", "Si", "Si", "Si", "Si", "Si", "Si", "Si", "Si", "Si", "Si", "Si", "Si", "Si", "Si", "Si", "Si", "Si", "Si", "Si", "Si", "Si", "Si", "Si", "Si", "Si", "Si", "Si", "Si", "Si", "Si", "Si", "Si", "Ni", "Ni", "Ni", "Si", "Ni", "Si", "Si", "Si", "Si", "Si", "Si", "Si", "Si", "Ni", "Ni", "Si", "Si", "Si", "Si", "Ni", "Ni", "Ni", "Si", "Ni", "Ni", "Ni", "Ni", "Ni", "Si", "Si", "Ni", "Si", "Si", "Si", "Ni", "Ni", "Ni", "Ni", "Ni", "Ni", "Ni", "Ni", "Sb", "Ni", "Sb", "Sb", "Sb", "Sb", "Ni", "Ni", "Ni", "Ni", "Ni", "Sb", "Sb", "Sb", "Sb", "Sb", "Ni", "Ni", "Ni", "Ni", "Ni", "Ni", "Ni", "Ni", "Ni", "Ni", "Ni", "Ni", "Ni", "Ni", "Ni", "Ni", "Ni", "Ni", "Ni", "Ni", "Sb", "Sb", "Sb", "Sb", "Sb", "Ni", "Ni", "Ni", "Ni", "Ni", "Ni", "Ni", "Ni", "Ni", "Ni", "Sb", "Sb", "Sb", "Sb", "Sb", "Ni", "Ni", "Ni", "Ni", "Ni", "Ni", "Ni", "Ni", "Ni", "Ni", "Ni", "Ni", "Ni", "Ni", "Ni", "Ni", "Ni", "Ni", "Ni", "Ni", "Sb", "Sb", "Sb", "Sb", "Sb", "Ni", "Ni", "Ni", "Ni", "Ni"], "cartesian_positions_angstrom": [[-8.16, 3.72, -14.687], [-11.646, 9.399, -14.634], [-1.42, 5.459, -14.557], [-3.385, 1.626, -14.497], [-7.061, 7.51, -14.421], [-9.61, 7.84, -14.351], [-4.595, 7.622, -14.224], [-0.878, 1.443, -14.26], [-9.899, 1.913, -14.147], [-7.348, 1.44, -14.03], [-5.908, 5.139, -14.007], [-3.612, 9.438, -13.458], [-5.623, 2.775, -13.314], [-3.851, 5.713, -13.247], [-1.894, 3.432, -13.142], [-5.853, 9.583, -12.948], [-11.967, 7.31, -12.918], [-9.317, 9.417, -12.836], [-9.881, 6.368, -12.681], [-13.113, 9.902, -12.695], [-9.394, 4.122, -12.63], [-11.279, 2.687, -12.62], [-3.05, 7.553, -12.16], [-9.009, 0.98, -12.038], [-5.89, 7.13, -11.931], [-7.326, 5.336, -11.869], [-6.098, 0.927, -11.892], [-7.331, 3.096, -11.79], [-11.63, 4.868, -11.756], [-1.693, 1.211, -11.735], [-5.13, 4.48, -11.731], [-3.477, 2.771, -11.579], [-2.659, 4.994, -11.408], [-11.669, 8.929, -11.252], [-7.186, 8.928, -11.094], [-4.534, 9.03, -11.061], [-1.393, 6.751, -10.765], [-11.16, 1.092, -10.61], [-8.22, 6.948, -10.553], [-10.727, 6.981, -10.539], [-1.252, 3.261, -10.581], [-3.994, 0.755, -10.57], [-9.513, 9.232, -10.533], [-9.814, 2.871, -10.538], [-4.231, 6.365, -10.521], [-9.508, 5.056, -10.518], [-2.299, 9.038, -10.38], [-5.562, 2.661, -10.339], [-7.867, 1.537, -10.241], [-9.626, 7.805, -8.582], [-11.703, 6.609, -8.452], [-7.6, 6.618, -8.388], [-3.856, 0.047, -8.407], [-9.613, 3.332, -8.326], [-0.037, 0.009, -8.303], [-7.692, 0.189, -8.293], [-1.825, 3.318, -8.254], [-3.923, 6.657, -8.206], [-5.728, 3.28, -8.109], [-1.955, 7.784, -7.505], [-7.693, 4.439, -7.477], [-1.947, 1.104, -7.468], [-5.811, 7.84, -7.479], [-3.789, 4.426, -7.469], [-11.494, 4.476, -7.456], [-9.668, 1.114, -7.431], [-5.722, 1.062, -7.394], [-7.693, 4.442, -5.104], [-9.616, 7.773, -5.104], [-9.616, 1.11, -5.104], [-3.846, 4.442, -5.104], [-5.77, 7.773, -5.104], [-5.77, 1.11, -5.104], [-11.539, 4.442, -5.104], [-1.923, 7.773, -5.104], [-1.923, 1.11, -5.104], [-5.77, 5.552, -4.318], [-7.693, 8.883, -4.318], [-7.693, 2.221, -4.318], [-1.923, 5.552, -4.318], [-3.846, 8.883, -4.318], [-3.846, 2.221, -4.318], [-9.616, 5.552, -4.318], [-11.539, 8.883, -4.318], [-11.539, 2.221, -4.318], [-5.77, 5.552, -1.963], [-7.693, 8.883, -1.963], [-7.693, 2.221, -1.963], [-1.923, 5.552, -1.963], [-3.846, 8.883, -1.963], [-3.846, 2.221, -1.963], [-9.616, 5.552, -1.963], [-11.539, 8.883, -1.963], [-11.539, 2.221, -1.963], [-3.846, 6.662, -1.178], [-5.77, 9.993, -1.178], [-5.77, 3.331, -1.178], [-11.539, 6.662, -1.178], [-1.923, 9.993, -1.178], [-1.923, 3.331, -1.178], [-7.693, 6.662, -1.178], [-9.616, 9.993, -1.178], [-9.616, 3.331, -1.178], [-3.846, 6.662, 1.178], [-5.77, 9.993, 1.178], [-5.77, 3.331, 1.178], [-11.539, 6.662, 1.178], [-1.923, 9.993, 1.178], [-1.923, 3.331, 1.178], [-7.693, 6.662, 1.178], [-9.616, 9.993, 1.178], [-9.616, 3.331, 1.178], [-1.923, 7.773, 1.963], [-1.923, 1.11, 1.963], [-3.846, 4.442, 1.963], [-9.616, 7.773, 1.963], [-9.616, 1.11, 1.963], [-11.539, 4.442, 1.963], [-5.77, 7.773, 1.963], [-5.77, 1.11, 1.963], [-7.693, 4.442, 1.963], [-1.923, 7.773, 4.318], [-1.923, 1.11, 4.318], [-3.846, 4.442, 4.318], [-9.616, 7.773, 4.318], [-9.616, 1.11, 4.318], [-11.539, 4.442, 4.318], [-5.77, 7.773, 4.318], [-5.77, 1.11, 4.318], [-7.693, 4.442, 4.318], [-11.539, 8.883, 5.104], [-11.539, 2.221, 5.104], [-1.923, 5.552, 5.104], [-7.693, 8.883, 5.104], [-7.693, 2.221, 5.104], [-9.616, 5.552, 5.104], [-3.846, 8.883, 5.104], [-3.846, 2.221, 5.104], [-5.77, 5.552, 5.104], [-9.713, 5.45, 7.371], [-3.893, 2.22, 7.45], [-3.86, 8.807, 7.446], [-7.661, 2.236, 7.471], [-11.609, 2.202, 7.466], [-11.535, 8.857, 7.49], [-7.734, 8.876, 7.484], [-1.957, 5.476, 7.5], [-5.761, 5.49, 7.498], [-7.776, 6.599, 8.039], [-9.648, 3.259, 8.197], [-1.961, 9.968, 8.185], [-5.711, 10.003, 8.22], [-9.646, 10.005, 8.233], [-2.001, 3.28, 8.318], [-11.486, 6.647, 8.35], [-5.758, 3.308, 8.381], [-3.894, 6.64, 8.423], [-1.835, 6.47, 9.615], [-9.609, 5.547, 9.689], [-7.044, 9.168, 9.915], [-7.678, 6.828, 10.339], [-5.703, 5.757, 10.56], [-0.553, 0.148, 10.429], [-9.418, 3.286, 10.5], [-3.166, 0.328, 10.527], [-9.542, 9.836, 10.562], [-2.343, 3.393, 10.703], [-11.526, 5.881, 10.785], [-5.72, 3.398, 10.784], [-3.665, 6.547, 10.948], [-7.567, 2.144, 11.351], [-7.864, 4.704, 11.371], [-5.771, 7.954, 11.445], [-13.008, 7.772, 11.613], [-5.706, 0.81, 11.568], [-11.027, 2.228, 11.778], [-1.91, 5.312, 11.833], [-3.662, 8.754, 11.785], [-3.937, 2.111, 11.851], [-9.457, 6.52, 11.918], [-10.796, 8.515, 11.935], [-1.592, 1.566, 11.945], [-8.171, 8.468, 11.938], [-4.31, 4.588, 12.293], [-11.02, -0.036, 12.362], [-8.929, 0.731, 12.425], [-6.28, 5.773, 12.748], [-11.472, 6.441, 12.997], [-5.157, 9.944, 13.034], [-2.321, 3.512, 13.132], [-8.343, 3.434, 13.143], [-6.237, 7.916, 13.676], [-8.336, 5.656, 13.748], [-5.281, 0.362, 13.756], [-10.116, 2.099, 13.859], [-1.991, 7.892, 13.829], [-7.494, 1.606, 14.042], [-1.67, 5.299, 14.366], [-11.355, 9.566, 14.369], [-5.321, 2.9, 14.303], [-2.885, 1.702, 14.35], [-9.015, 8.548, 14.363], [-10.727, 4.463, 14.451], [-4.045, 6.464, 14.429], [-0.59, 0.434, 14.57], [-11.285, 2.447, 16.144], [-4.811, 4.566, 16.166], [-9.749, 6.468, 15.85], [-3.23, 8.47, 16.096], [-6.341, 0.495, 16.066], [-8.85, 1.499, 16.184], [-2.281, 3.514, 16.163], [-7.293, 5.459, 16.069], [-12.251, 7.446, 15.989], [-5.795, 9.509, 16.032], [-10.79, -0.078, 16.705], [-4.339, 2.032, 16.583], [-9.35, 4.008, 16.727], [-2.771, 5.996, 16.669], [-7.794, 7.978, 16.611], [-10.261, 8.957, 16.641], [-1.865, 0.997, 16.667], [-6.802, 2.965, 16.599], [-11.799, 4.99, 16.694], [-5.321, 7.039, 16.572], [-10.077, 1.972, 18.353], [-3.566, 4.007, 18.303], [-8.55, 5.99, 18.219], [-1.967, 7.947, 18.217], [-5.111, 0.009, 18.218], [-7.556, 0.963, 18.283], [-1.016, 2.96, 18.284], [-6.062, 4.996, 18.286], [-11.001, 6.952, 18.175], [-4.508, 8.98, 18.206], [-0.565, 0.465, 18.812], [-5.578, 2.5, 18.835], [-10.552, 4.482, 18.896], [-4.045, 6.505, 18.805], [-9.011, 8.469, 18.84], [-11.483, 9.455, 18.835], [-3.098, 1.503, 18.79], [-8.049, 3.482, 18.836], [-1.512, 5.472, 18.834], [-6.534, 7.491, 18.781], [-11.338, 2.486, 20.526], [-4.823, 4.507, 20.511], [-9.787, 6.492, 20.49], [-3.265, 8.488, 20.433], [-6.334, 0.504, 20.542], [-8.804, 1.495, 20.545], [-2.288, 3.49, 20.487], [-7.293, 5.485, 20.486], [-12.258, 7.467, 20.421], [-5.771, 9.487, 20.424], [-10.808, -0.008, 21.017], [-4.315, 1.986, 21.039], [-9.278, 3.977, 21.143], [-2.768, 5.976, 21.038], [-7.741, 7.979, 21.08], [-10.251, 8.996, 21.076], [-1.854, 1.002, 21.004], [-6.833, 3.018, 21.143], [-11.795, 4.972, 21.088], [-5.31, 7.002, 21.058], [-10.153, 2.02, 22.681], [-3.578, 4.014, 22.623], [-8.54, 6.019, 22.633], [-2.007, 7.982, 22.542], [-5.045, -0.033, 22.656], [-7.617, 1.019, 22.776], [-1.044, 2.977, 22.676], [-6.064, 4.97, 22.746], [-11.055, 6.995, 22.634], [-4.541, 8.97, 22.62], [-0.613, 0.417, 23.106], [-5.547, 2.472, 23.232], [-10.547, 4.516, 23.291], [-4.006, 6.531, 23.175], [-8.995, 8.505, 23.243], [-11.506, 9.55, 23.242], [-3.096, 1.49, 23.288], [-8.156, 3.488, 23.614], [-1.476, 5.476, 23.192], [-6.484, 7.483, 23.458]]}, "structure_relaxed_in_r2scan": {"lattice_angstrom": [[-1.923, 9.993, 0.0], [-11.539, 0.0, 0.0], [-4.212, 4.016, 39.423]], "species": ["Sb", "Sb", "Sb", "Sb", "Sb", "Ni", "Ni", "Ni", "Ni", "Ni", "Ni", "Si", "Si", "Si", "Ni", "Ni", "Ni", "Si", "Si", "Ni", "Ni", "Si", "Ni", "Ni", "Ni", "Si", "Ni", "Ni", "Ni", "Ni", "Ni", "Si", "Ni", "Si", "Si", "Si", "Si", "Si", "Ni", "Ni", "Si", "Ni", "Ni", "Ni", "Si", "Si", "Ni", "Si", "Si", "Si", "Si", "Si", "Si", "Si", "Si", "Si", "Si", "Si", "Si", "Si", "Si", "Si", "Si", "Si", "Si", "Si", "Si", "Si", "Si", "Si", "Si", "Si", "Si", "Si", "Si", "Si", "Si", "Si", "Si", "Si", "Si", "Si", "Si", "Si", "Si", "Si", "Si", "Si", "Si", "Si", "Si", "Si", "Si", "Si", "Si", "Si", "Si", "Si", "Si", "Si", "Si", "Si", "Si", "Si", "Si", "Si", "Si", "Si", "Si", "Si", "Si", "Si", "Si", "Si", "Si", "Si", "Si", "Si", "Si", "Si", "Si", "Si", "Si", "Si", "Si", "Si", "Si", "Si", "Si", "Si", "Si", "Si", "Si", "Si", "Si", "Si", "Si", "Si", "Si", "Si", "Si", "Si", "Si", "Si", "Si", "Si", "Si", "Si", "Si", "Si", "Si", "Si", "Si", "Si", "Si", "Si", "Si", "Ni", "Ni", "Ni", "Si", "Ni", "Si", "Si", "Si", "Si", "Si", "Si", "Si", "Si", "Ni", "Ni", "Si", "Si", "Si", "Si", "Ni", "Ni", "Ni", "Si", "Ni", "Ni", "Ni", "Ni", "Ni", "Si", "Si", "Ni", "Si", "Si", "Si", "Ni", "Ni", "Ni", "Ni", "Ni", "Ni", "Ni", "Ni", "Sb", "Ni", "Sb", "Sb", "Sb", "Sb", "Ni", "Ni", "Ni", "Ni", "Ni", "Sb", "Sb", "Sb", "Sb", "Sb", "Ni", "Ni", "Ni", "Ni", "Ni", "Ni", "Ni", "Ni", "Ni", "Ni", "Ni", "Ni", "Ni", "Ni", "Ni", "Ni", "Ni", "Ni", "Ni", "Ni", "Sb", "Sb", "Sb", "Sb", "Sb", "Ni", "Ni", "Ni", "Ni", "Ni", "Ni", "Ni", "Ni", "Ni", "Ni", "Sb", "Sb", "Sb", "Sb", "Sb", "Ni", "Ni", "Ni", "Ni", "Ni", "Ni", "Ni", "Ni", "Ni", "Ni", "Ni", "Ni", "Ni", "Ni", "Ni", "Ni", "Ni", "Ni", "Ni", "Ni", "Sb", "Sb", "Sb", "Sb", "Sb", "Ni", "Ni", "Ni", "Ni", "Ni"], "cartesian_positions_angstrom": [[-8.155, 3.771, -14.69], [-11.65, 9.402, -14.629], [-1.47, 5.451, -14.495], [-3.351, 1.63, -14.494], [-7.069, 7.565, -14.4], [-9.612, 7.849, -14.303], [-4.607, 7.671, -14.211], [-0.849, 1.419, -14.31], [-9.867, 1.919, -14.201], [-7.362, 1.505, -14.009], [-5.934, 5.212, -13.987], [-3.617, 9.476, -13.441], [-5.638, 2.807, -13.272], [-3.881, 5.79, -13.23], [-1.84, 3.367, -13.067], [-5.853, 9.604, -12.913], [-11.958, 7.301, -12.926], [-9.362, 9.492, -12.859], [-9.906, 6.293, -12.743], [-13.119, 9.946, -12.687], [-9.394, 4.072, -12.624], [-11.239, 2.629, -12.654], [-2.991, 7.601, -12.196], [-9.048, 1.048, -12.033], [-5.875, 7.138, -11.914], [-7.294, 5.362, -11.814], [-6.135, 0.949, -11.86], [-7.316, 3.13, -11.71], [-11.641, 4.862, -11.8], [-1.709, 1.186, -11.721], [-5.093, 4.482, -11.744], [-3.455, 2.776, -11.54], [-2.65, 4.99, -11.415], [-11.687, 8.93, -11.286], [-7.208, 8.944, -11.097], [-4.541, 9.02, -11.023], [-1.386, 6.742, -10.752], [-11.193, 1.107, -10.59], [-8.207, 6.973, -10.506], [-10.714, 6.954, -10.603], [-1.175, 3.248, -10.582], [-4.007, 0.762, -10.582], [-9.547, 9.232, -10.559], [-9.925, 2.907, -10.504], [-4.178, 6.434, -10.533], [-9.441, 5.057, -10.564], [-2.299, 9.065, -10.403], [-5.542, 2.664, -10.336], [-7.927, 1.551, -10.219], [-9.657, 7.809, -8.662], [-11.73, 6.619, -8.477], [-7.63, 6.63, -8.323], [-3.877, 0.057, -8.408], [-9.644, 3.331, -8.29], [-0.053, -0.001, -8.299], [-7.727, 0.187, -8.294], [-1.847, 3.328, -8.262], [-3.928, 6.665, -8.205], [-5.745, 3.287, -8.104], [-1.971, 7.782, -7.49], [-7.718, 4.437, -7.467], [-1.959, 1.111, -7.476], [-5.82, 7.85, -7.476], [-3.804, 4.438, -7.468], [-11.512, 4.493, -7.461], [-9.695, 1.122, -7.426], [-5.744, 1.065, -7.398], [-7.693, 4.442, -5.104], [-9.616, 7.773, -5.104], [-9.616, 1.11, -5.104], [-3.846, 4.442, -5.104], [-5.77, 7.773, -5.104], [-5.77, 1.11, -5.104], [-11.539, 4.442, -5.104], [-1.923, 7.773, -5.104], [-1.923, 1.11, -5.104], [-5.77, 5.552, -4.318], [-7.693, 8.883, -4.318], [-7.693, 2.221, -4.318], [-1.923, 5.552, -4.318], [-3.846, 8.883, -4.318], [-3.846, 2.221, -4.318], [-9.616, 5.552, -4.318], [-11.539, 8.883, -4.318], [-11.539, 2.221, -4.318], [-5.77, 5.552, -1.963], [-7.693, 8.883, -1.963], [-7.693, 2.221, -1.963], [-1.923, 5.552, -1.963], [-3.846, 8.883, -1.963], [-3.846, 2.221, -1.963], [-9.616, 5.552, -1.963], [-11.539, 8.883, -1.963], [-11.539, 2.221, -1.963], [-3.846, 6.662, -1.178], [-5.77, 9.993, -1.178], [-5.77, 3.331, -1.178], [-11.539, 6.662, -1.178], [-1.923, 9.993, -1.178], [-1.923, 3.331, -1.178], [-7.693, 6.662, -1.178], [-9.616, 9.993, -1.178], [-9.616, 3.331, -1.178], [-3.846, 6.662, 1.178], [-5.77, 9.993, 1.178], [-5.77, 3.331, 1.178], [-11.539, 6.662, 1.178], [-1.923, 9.993, 1.178], [-1.923, 3.331, 1.178], [-7.693, 6.662, 1.178], [-9.616, 9.993, 1.178], [-9.616, 3.331, 1.178], [-1.923, 7.773, 1.963], [-1.923, 1.11, 1.963], [-3.846, 4.442, 1.963], [-9.616, 7.773, 1.963], [-9.616, 1.11, 1.963], [-11.539, 4.442, 1.963], [-5.77, 7.773, 1.963], [-5.77, 1.11, 1.963], [-7.693, 4.442, 1.963], [-1.923, 7.773, 4.318], [-1.923, 1.11, 4.318], [-3.846, 4.442, 4.318], [-9.616, 7.773, 4.318], [-9.616, 1.11, 4.318], [-11.539, 4.442, 4.318], [-5.77, 7.773, 4.318], [-5.77, 1.11, 4.318], [-7.693, 4.442, 4.318], [-11.539, 8.883, 5.104], [-11.539, 2.221, 5.104], [-1.923, 5.552, 5.104], [-7.693, 8.883, 5.104], [-7.693, 2.221, 5.104], [-9.616, 5.552, 5.104], [-3.846, 8.883, 5.104], [-3.846, 2.221, 5.104], [-5.77, 5.552, 5.104], [-9.661, 5.512, 7.379], [-3.864, 2.226, 7.463], [-3.837, 8.806, 7.437], [-7.636, 2.241, 7.477], [-11.567, 2.202, 7.457], [-11.524, 8.839, 7.493], [-7.72, 8.91, 7.464], [-1.906, 5.483, 7.507], [-5.717, 5.509, 7.489], [-7.71, 6.65, 8.052], [-9.615, 3.292, 8.18], [-1.939, 9.965, 8.189], [-5.692, 9.999, 8.205], [-9.647, 10.006, 8.248], [-1.944, 3.269, 8.328], [-11.479, 6.632, 8.376], [-5.734, 3.323, 8.401], [-3.839, 6.644, 8.407], [-1.817, 6.52, 9.666], [-9.664, 5.456, 9.683], [-6.988, 9.155, 9.911], [-7.662, 6.775, 10.351], [-5.732, 5.684, 10.715], [-0.597, 0.112, 10.427], [-9.392, 3.248, 10.493], [-3.102, 0.299, 10.516], [-9.541, 9.846, 10.581], [-2.141, 3.271, 10.738], [-11.566, 5.729, 10.793], [-5.687, 3.368, 10.818], [-3.698, 6.506, 10.935], [-7.553, 2.142, 11.385], [-7.916, 4.686, 11.432], [-5.778, 7.914, 11.452], [-13.009, 7.721, 11.658], [-5.681, 0.814, 11.527], [-11.037, 2.159, 11.678], [-1.966, 5.249, 11.824], [-3.672, 8.731, 11.801], [-3.886, 2.089, 11.833], [-9.475, 6.508, 11.883], [-10.795, 8.523, 11.986], [-1.561, 1.483, 12.108], [-8.177, 8.46, 11.91], [-4.39, 4.557, 12.502], [-11.032, -0.076, 12.356], [-8.952, 0.736, 12.416], [-6.356, 5.775, 12.853], [-11.487, 6.42, 12.955], [-5.188, 9.932, 13.021], [-2.396, 3.485, 13.173], [-8.435, 3.407, 13.148], [-6.222, 7.955, 13.706], [-8.445, 5.616, 13.782], [-5.311, 0.382, 13.731], [-10.206, 2.104, 13.808], [-1.937, 7.922, 13.869], [-7.547, 1.599, 14.046], [-1.71, 5.294, 14.357], [-11.351, 9.586, 14.373], [-5.376, 2.885, 14.334], [-2.966, 1.654, 14.387], [-9.017, 8.564, 14.36], [-10.785, 4.464, 14.471], [-4.019, 6.547, 14.431], [-0.582, 0.462, 14.583], [-11.283, 2.459, 16.161], [-4.812, 4.582, 16.167], [-9.763, 6.497, 15.841], [-3.217, 8.496, 16.12], [-6.361, 0.497, 16.065], [-8.876, 1.512, 16.179], [-2.305, 3.52, 16.148], [-7.303, 5.502, 16.063], [-12.24, 7.46, 16.001], [-5.827, 9.537, 16.033], [-10.789, -0.075, 16.712], [-4.373, 2.06, 16.6], [-9.327, 4.043, 16.692], [-2.772, 6.006, 16.669], [-7.808, 7.996, 16.609], [-10.262, 8.974, 16.652], [-1.88, 1.01, 16.665], [-6.83, 2.99, 16.586], [-11.823, 4.992, 16.705], [-5.34, 7.08, 16.528], [-10.084, 1.974, 18.362], [-3.577, 4.008, 18.305], [-8.542, 6.008, 18.233], [-1.976, 7.951, 18.232], [-5.131, 0.037, 18.228], [-7.571, 0.978, 18.276], [-1.031, 2.972, 18.271], [-6.071, 5.011, 18.26], [-11.0, 6.954, 18.173], [-4.526, 9.001, 18.191], [-0.578, 0.47, 18.816], [-5.597, 2.512, 18.852], [-10.543, 4.481, 18.87], [-4.063, 6.521, 18.795], [-9.022, 8.483, 18.851], [-11.49, 9.455, 18.835], [-3.106, 1.508, 18.787], [-8.054, 3.497, 18.811], [-1.525, 5.478, 18.828], [-6.546, 7.512, 18.762], [-11.36, 2.484, 20.507], [-4.83, 4.509, 20.492], [-9.795, 6.496, 20.482], [-3.292, 8.499, 20.428], [-6.348, 0.505, 20.547], [-8.813, 1.497, 20.544], [-2.302, 3.496, 20.483], [-7.304, 5.491, 20.478], [-12.264, 7.471, 20.41], [-5.791, 9.49, 20.422], [-10.822, 0.006, 21.019], [-4.327, 1.988, 21.043], [-9.292, 3.979, 21.134], [-2.785, 5.994, 21.013], [-7.75, 7.973, 21.095], [-10.26, 9.002, 21.082], [-1.873, 0.996, 21.013], [-6.859, 3.023, 21.127], [-11.791, 4.958, 21.038], [-5.322, 7.002, 21.052], [-10.174, 2.033, 22.674], [-3.603, 4.021, 22.634], [-8.571, 6.006, 22.637], [-2.019, 7.988, 22.527], [-5.08, -0.048, 22.68], [-7.621, 1.004, 22.774], [-1.065, 2.959, 22.66], [-6.072, 4.973, 22.704], [-11.052, 6.978, 22.614], [-4.566, 8.983, 22.621], [-0.632, 0.403, 23.124], [-5.574, 2.479, 23.212], [-10.579, 4.507, 23.283], [-4.012, 6.555, 23.157], [-9.016, 8.491, 23.25], [-11.529, 9.551, 23.218], [-3.134, 1.472, 23.247], [-8.168, 3.482, 23.584], [-1.477, 5.472, 23.11], [-6.504, 7.46, 23.43]]}}], "notes_on_the_results": {"notes": ["in all of its cells the two crystals have mixed, so the interface isn't abrupt: the barrier there is that of the mixed layer found, and not of the contact's own crystal and face, and the interface energy includes the heat of that reaction, as far as this thin cell and short search let it go", "the search could add or remove atoms at the chemical potentials given, as if from a reservoir, and the interface energy includes what that gained; had the two crystals been their only source, with pure elements left over, the same cells would give −0.62 J/m², or less if those elements reacted in turn"]}, "run_times": ["structure search with the learned potential PET-MAD, 6 runs (219 to 285 atoms): 1,073 to 1,529 s each on 16 vCPUs (AMD EPYC, Intel Xeon).", "r²SCAN relaxation in our DFT code, 2 runs (226 to 228 atoms): 281 to 401 s each on 16 vCPUs (AMD EPYC).", "r²SCAN single point in our DFT code (226 atoms): 482 s on 60 vCPUs (AMD EPYC).", "r²SCAN single point in our DFT code, 2 runs (228 to 285 atoms): 295 to 296 s each on 60 vCPUs (AMD EPYC).", "r²SCAN relaxation in our DFT code (285 atoms): 365 s on 60 vCPUs (AMD EPYC)."]}